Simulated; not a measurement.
{"title": "A matched pair for the selective deposition of Mo: MoF₆, with no inhibitor, on Mo(110) and on TiO₂", "precursor": "MoF₆ [molybdenum hexafluoride]", "co-reactant": "H₂ [hydrogen]", "series": ["Selective deposition: each precursor, with no inhibitor, on two surfaces. The first is bare Mo(110), and the second is amorphous TiO₂ with 4.1 OH per nm²", "Selective deposition: MoF₆ [molybdenum hexafluoride], with no inhibitor, on two surfaces. The first is bare Mo(110), and the second is each member in turn"], "method": "Plane-wave PAW DFT, on periodic slabs. Learned potentials quenched any glass and proposed the poses and paths, and r²SCAN+rVV10 refined the lowest, so it gives the structures, bond lengths and charges. The other functionals' energies are single points on those structures, with hybrids only where the slab has a gap. A lower pose or path may exist, and only a few sorts of first reaction were searched.", "known_errors": "Such calculations failed our test of whether they predict a measured selectivity. A kinetic rule, which we fixed beforehand, turned their energies into a call of growth on one surface, on the other, or with no selectivity. It was right for 22 of 50 published cases (44%), where always saying “no selectivity” is right for 25. Of the 25 selective cases it got 6 and had 3 backwards, and it called 9 of the other 25 selective. Where all the functionals agreed it was right for 19 of 38. On 24 further cases it got 11, as does that same guess. This tests the slabs, the energies and that rule together, and says nothing of any one energy's accuracy. The simpler comparisons of rates that are given here weren't tested themselves, and neither they nor the methods' agreement should be read as a forecast of whether or where a film grows. Each surface is one small, ideal patch, which is taken to stay as it is. A rate is that of the most reactive site that was found, however scarce, so a face with few such sites can seem as reactive as one with many. Steps, grain boundaries, dirt, later reactions, the precursor's decomposition in the gas and the growth of nuclei are left out, so a ratio of first steps' rates isn't a film's selectivity. This method's transition states missed our check against measurements: r²SCAN+rVV10 put 18 of 19, mostly of small molecules on silicon and metals, lower against the gas than experiments do, and was off by 0.38 eV on average (76% of their mean size, or 3.7 decades in a rate at 250 °C), and rev-vdW-DF2 by 0.30 eV (59%). A second check judged r²SCAN+rVV10's mean errors by pass marks that we fixed beforehand. Its measurements are mostly of small molecules, and its desorptions mostly of weakly bound ones, near 200 K. The 55 free-energy barriers to desorption from metals were 22% off, mostly too high, which passes, but is no better than guessing one value for all (rev-vdW-DF2 was 30% off, mostly too low, and misses). Without Au and Ag r²SCAN+rVV10's error is 32%, which would miss. The 31 on bare oxides and graphite were 18% off, which passes (rev-vdW-DF2 was 29% off, and misses). The 20 prefactors of desorption were 1.5 decades off, mostly too high, which only just passes, but is no better than guessing one value for all. The 16 free-energy barriers to a first reaction on metals were 26% off, mostly too low, which misses (rev-vdW-DF2 was 26% off, mostly too low, and misses). The 14 free-energy barriers to a layer's decomposition on metals were 51% off, mostly too high, which misses, and is no better than guessing one value for all (rev-vdW-DF2 was 50% off, and misses). The worst was four times too high, in a perfect layer that left its fragments no free site, and 3 more layers gave no value. The 10 chances that a precursor reacts at a collision were 4.2 decades off, too high in 8, which misses, and is no better than guessing one value for all (rev-vdW-DF2 was 4.0 decades off, too high in 8, and misses). About half of those references are our estimates from the dose that saturates a face, whereas the calculation is for its best site. The 12 chances that H₂ or CH₄ reacts at a collision with a metal were 1.6 decades off, too high in 12, which passes (rev-vdW-DF2 was 1.0 decades off, too high in 10, and passes). The 43 full layers' densities were 27% off, which misses. On metals the outcome was right for 42 of 43 molecules that react on heating, and 18 of 27 that leave whole, which misses. Another 5 of its slowest cases hadn't ended. No rate was checked for a precursor of Mo, Ru or Hf, on a native oxide, or for any precursor on a layer.", "definitions": "Energies are electronic ones, in eV, with no zero-point term. A binding energy, a top and a reaction energy count from the surface and the molecule apart, and are negative where they lie lower. A reaction's top is its highest saddle, or what stands in for one, and its products may lie higher still. Its barrier is that top above the whole molecule's bound state, as it's given. No barrier was searched between that state and the gas or a path's start, so the desorption barrier is taken as the binding's size. A reaction's values are those of the site where its path was followed, and its product may lie lower at another. A table of the fastest reaction's rates takes each method's own fastest at each temperature. A star marks what is bound to the surface, and ·H a molecule or ligand that has taken up a hydrogen.", "rates": {"about": "Rates are by transition-state theory, from each named method's energies on r²SCAN+rVV10's structures, with a value for each temperature. The spread is the range of the methods' logarithms. rev-vdW-DF2 and optB88-vdW are close kin, so their agreement shows little. Gases are ideal, with their translation, rigid rotation, symmetry number and spin. Calculated vibrations are r²SCAN+rVV10's harmonic ones, of the whole molecule and of the surface's light atoms that it engages. A small imaginary one counts as real, and any under 50 cm⁻¹ is raised to that. Estimated vibrations come from a rule of ours, which turns a gas's rigid motions into soft vibrations and is fitted to calculated ones, so their prefactors are only typical ones. On 919 calculated states, most of them outside that fit, it misses the free energy's thermal part by 12% on average (about 13-fold in a rate at 280 °C), and by far more with bulky ligands, so it's shifted to match a like calculated state where there is one. Where H₂ meets a precursor's fragment, the estimate for a top or an added product is instead the median of the like calculated ones, which misses those by 7% on average. Every site is taken to cover 0.2 nm², to match the calculated one, to ignore its neighbours and to trap each molecule that strikes it while it's empty. Desorption follows from that by detailed balance. “At once” marks a constant over kT/h, about 10¹³ s⁻¹, where this theory fails and no spread is given. A reaction's rate is how fast an unreacted site is converted for good, if that were its only reaction. A product can fall back until its by-product leaves, or until a further step uses it up, which is assumed to take a second. Only the time that a site spends unreacted is counted, so a rate can exceed that step's. A reaction with no barrier, whose product lies below the bound molecule, is taken straight from the gas, with no wait as that molecule, so its rate is an upper limit. An H atom that splits off an arriving molecule on a metal is assumed not to return. The rate includes the wait for a molecule, so it can't exceed the collisions, and methods that all reach that limit may still differ on the barrier. Tunnelling, other conformers and a weakly bound molecule's free gliding are left out, so the spread isn't the whole error. These are single steps on an ideal face, and not rates of growth.", "celsius": [250, 400, 550], "pressures_Pa": {"precursor": 10, "co-reactant": 100}}, "surfaces": {"Mo(110)": {"is": "bare Mo(110)", "work_function_eV": {"r²SCAN+rVV10": 4.74}}, "TiO₂": {"is": "amorphous TiO₂ with 4.1 OH per nm²", "note": "This is one patch of 1.5 nm² of one glass, whose sites differ from each other and from other patches'. It has a hollow about 5 Å deep. In r²SCAN+rVV10 its three water molecules gain 1.35, 1.05 and 0.44 eV in turn, so the last is too weakly bound to stay even in moist air, and the second would probably desorb in a hot, dry reactor.", "slab's_band_edges_from_the_vacuum_eV": {"r²SCAN+rVV10": {"highest_filled": -7.82, "lowest_empty": -4.6}, "HSE06-D3(BJ)": {"highest_filled": -8.55, "lowest_empty": -4.15}}}}, "precursor_on_the_clean_surfaces": {"Mo(110)": {"cell": "1.12 nm², 64 atoms before the gas, 3×3 k-points and 570 eV", "whole_molecule": {"held_by": "4 bonds between its F and the face's Mo and 2 bonds between its Mo and the face's Mo", "shortest_distances_Å": {"its F to the face's Mo": 2.07, "its Mo to the face's Mo": 3.21}, "its_most_stretched_bond": "Mo–F, by 13%", "bader_charge_of_the_bound_molecule_e": -1.64, "binding_energy_eV": {"r²SCAN+rVV10": -3.39, "rev-vdW-DF2": -2.59, "optB88-vdW": -2.79, "spread": "0.80 eV (24%)"}, "vibrations": "calculated", "desorption": {"log10_prefactor_per_second_at_400_C": 15.7, "log10_rate_constant_per_second": {"r²SCAN+rVV10": [-15.9, -8.8, -4.3], "rev-vdW-DF2": [-8.1, -2.8, 0.6], "optB88-vdW": [-10.0, -4.3, -0.7], "spread": [7.8, 6.0, 4.9]}}}, "fastest_reaction_by_r²SCAN+rVV10_at_400_C": {"equation": "MoF₆ → MoF₄* + F* + F*", "doubts": ["Some of these results are doubtful; see the notes after them."], "sort": "a reaction in which its Mo–F bond parts", "bader_charge_of_the_gas's_atoms_at_its_end_e": -3.02, "reaction_energy_eV": {"r²SCAN+rVV10": -6.16, "rev-vdW-DF2": -5.26, "optB88-vdW": -5.4, "spread": "0.90 eV (15%)"}, "vibrations": "calculated", "notes_on_the_results": {"doubts": ["No barrier was found on the path to its product, so its rate is an upper limit.", "Its reaction energy is that of a lower form of the product, to which no way was calculated."]}}, "log10_rate_of_the_fastest_reaction_per_site_per_second": {"r²SCAN+rVV10": [4.2, 4.1, 4.1], "rev-vdW-DF2": [4.2, 4.1, 4.1], "optB88-vdW": [4.2, 4.1, 4.1], "spread": [0.0, 0.0, 0.0]}, "other_reactions": [{"equation": "MoF₆ → MoF₄* + F* + F*, in which further bonds part too", "doubts": ["Some of these results are doubtful; see the notes after them."], "r²SCAN+rVV10": {"top_eV": -3.38, "reaction_energy_eV": -6.08}, "notes_on_the_results": {"doubts": ["Bonds other than its own changed too, and the energies include that.", "Its reaction energy is that of a lower form of the product, to which no way was calculated."]}}]}, "TiO₂": {"cell": "1.46 nm², 117 atoms before the gas, 1×1 k-points and 570 eV", "whole_molecule": {"held_by": "1 bond between its Mo and the face's O, 2 bonds between its F and the face's Ti and 1 hydrogen bond between its F and the face's H", "shortest_distances_Å": {"its Mo to the face's O": 2.06, "its F to the face's Ti": 2.13, "its F to the face's H": 2.12}, "its_most_stretched_bond": "Mo–F, by 9%", "bader_charge_of_the_bound_molecule_e": -0.23, "binding_energy_eV": {"r²SCAN+rVV10": -1.05, "rev-vdW-DF2": -0.62, "optB88-vdW": -0.77, "HSE06-D3(BJ)": -0.86, "ωB97M-V": -0.97, "spread": "0.43 eV (41%)"}, "vibrations": "calculated", "desorption": {"log10_prefactor_per_second_at_400_C": 17.9, "log10_rate_constant_per_second": {"r²SCAN+rVV10": [9.2, 11.2, 12.4], "rev-vdW-DF2": ["at once", "at once", "at once"], "optB88-vdW": [11.9, "at once", "at once"], "HSE06-D3(BJ)": [11.1, 12.6, "at once"], "ωB97M-V": [10.0, 11.8, 12.9]}}}, "fastest_reaction_by_r²SCAN+rVV10_at_400_C": {"equation": "O–H* + MoF₆ → O–MoF₅* + HF, with that O pulled off the face in the product's settled form", "doubts": ["Some of these results are doubtful; see the notes after them."], "sort": "exchange of its F with the face's O–H", "lengths_at_its_top_Å": {"O–H, parting": 1.49, "H–F, forming": 0.99, "Mo–O, forming": 1.75}, "barrier_eV": {"r²SCAN+rVV10": 0.67, "rev-vdW-DF2": 0.6, "optB88-vdW": 0.61, "HSE06-D3(BJ)": 0.65, "ωB97M-V": 0.64, "spread": "0.07 eV (10%)"}, "top_eV": {"r²SCAN+rVV10": -0.39, "rev-vdW-DF2": -0.02, "optB88-vdW": -0.16, "HSE06-D3(BJ)": -0.21, "ωB97M-V": -0.33, "spread": "0.37 eV (95%)"}, "reaction_energy_with_the_by_product_in_the_gas_eV": {"r²SCAN+rVV10": 0.04, "rev-vdW-DF2": 0.22, "optB88-vdW": 0.12, "HSE06-D3(BJ)": 0.01, "ωB97M-V": -0.05, "spread": "0.27 eV"}, "the_same_with_the_product_settled_to_a_lower_form_which_the_rates_do_not_use_eV": {"r²SCAN+rVV10": -0.77, "rev-vdW-DF2": -0.58, "optB88-vdW": -0.68, "HSE06-D3(BJ)": -1.0, "ωB97M-V": -1.07, "spread": "0.49 eV (64%)"}, "desorption_barrier_of_the_by_product_eV": {"r²SCAN+rVV10": 0.47, "rev-vdW-DF2": 0.35, "optB88-vdW": 0.39, "HSE06-D3(BJ)": 0.39, "ωB97M-V": 0.42, "spread": "0.12 eV (26%)"}, "vibrations": "calculated and estimated", "log10_prefactor_per_second_at_400_C": 14.2, "notes_on_the_results": {"doubts": ["Its top has no imaginary vibration among the atoms that were moved, so it's very flat, or needs more of the face to move."]}}, "log10_rate_of_the_fastest_reaction_per_site_per_second": {"r²SCAN+rVV10": [3.1, 2.6, 2.2], "rev-vdW-DF2": [-0.1, -0.1, 0.0], "optB88-vdW": [1.2, 1.0, 0.9], "HSE06-D3(BJ)": [1.7, 1.3, 1.2], "ωB97M-V": [2.8, 2.2, 1.9], "spread": [3.2, 2.7, 2.2]}, "other_reactions": [{"equation": "MoF₆ → MoF₅* + F*", "doubts": ["Some of these results are doubtful; see the notes after them."], "r²SCAN+rVV10": {"top_eV": -0.49, "reaction_energy_eV": -1.3}, "notes_on_the_results": {"doubts": ["At 400 °C its product mostly falls back.", "A path with a saddle 0.56 eV lower was passed over, for its poorer product or its other stages.", "Its reaction energy is that of a lower form of the product, to which no way was calculated."]}}]}}, "co_reactant_on_the_clean_surface": {"Mo(110)": {"cell": "1.12 nm², 64 atoms before the gas, 3×3 k-points and 510 eV", "whole_molecule": {"held_by": "2 bonds between its H and the face's Mo", "shortest_distances_Å": {"its H to the face's Mo": 1.88}, "its_most_stretched_bond": "H–H, by 17%", "bader_charge_of_the_bound_molecule_e": -0.17, "binding_energy_eV": {"r²SCAN+rVV10": -0.5, "rev-vdW-DF2": -0.4, "optB88-vdW": -0.35, "spread": "0.15 eV (30%)"}, "vibrations": "calculated", "desorption": {"log10_prefactor_per_second_at_400_C": 14.4, "log10_rate_constant_per_second": {"r²SCAN+rVV10": [10.2, 11.2, 11.7], "rev-vdW-DF2": [11.1, 11.9, 12.3], "optB88-vdW": [11.6, 12.3, 12.6], "spread": [1.4, 1.1, 0.9]}}}, "fastest_reaction_by_r²SCAN+rVV10_at_400_C": {"equation": "H₂ → H* + H*", "doubts": ["Some of these results are doubtful; see the notes after them."], "sort": "scission of its H–H bond", "lengths_at_its_top_Å": {"H–H, parting": 1.06}, "bader_charge_of_the_gas's_atoms_at_its_end_e": -0.98, "barrier_eV": {"r²SCAN+rVV10": 0.05, "rev-vdW-DF2": 0.07, "optB88-vdW": 0.08, "spread": "0.03 eV"}, "top_eV": {"r²SCAN+rVV10": -0.45, "rev-vdW-DF2": -0.34, "optB88-vdW": -0.27, "spread": "0.18 eV (40%)"}, "reaction_energy_eV": {"r²SCAN+rVV10": -1.62, "rev-vdW-DF2": -1.41, "optB88-vdW": -1.33, "spread": "0.29 eV (18%)"}, "vibrations": "calculated", "log10_prefactor_per_second_at_400_C": 13.0, "notes_on_the_results": {"doubts": ["By r²SCAN+rVV10 at 400 °C its H could return within a second, so its rate holds only if that H is carried off."]}}, "log10_rate_of_the_fastest_reaction_per_site_per_second": {"r²SCAN+rVV10": [6.2, 6.2, 6.1], "rev-vdW-DF2": [6.2, 6.1, 6.0], "optB88-vdW": [6.2, 6.0, 5.9], "spread": [0.0, 0.2, 0.2]}}}, "co_reactant_on_what_the_precursor_leaves_at_250_C": {"TiO₂": {"the_fragment": "It's the product of O–H* + MoF₆ → O–MoF₅* + HF, with that O pulled off the face in the product's settled form. The fragment is taken as given. By r²SCAN+rVV10 at 250 °C and 10 Pa it forms at 10^3.1 s⁻¹ for each site. That first reaction has doubts of its own. An atom that is called the face's may be the fragment's.", "cell": "1.46 nm², 122 atoms before the gas, 1×1 k-points and 570 eV", "whole_molecule": {"held_by": "no bond or hydrogen bond, going by distances", "shortest_distances_Å": {"its H to the face's Mo": 3.66}, "bader_charge_of_the_bound_molecule_e": 0.01, "binding_energy_eV": {"r²SCAN+rVV10": -0.03, "rev-vdW-DF2": -0.02, "optB88-vdW": -0.03, "HSE06-D3(BJ)": -0.04, "ωB97M-V": -0.03, "spread": "0.02 eV"}, "vibrations": "calculated", "desorption": {"log10_prefactor_per_second_at_400_C": 11.3, "log10_rate_constant_per_second": {"r²SCAN+rVV10": [12.1, 12.0, 11.8], "rev-vdW-DF2": [12.2, 12.0, 11.8], "optB88-vdW": [12.1, 11.9, 11.8], "HSE06-D3(BJ)": [12.0, 11.9, 11.7], "ωB97M-V": [12.1, 11.9, 11.8], "spread": [0.2, 0.1, 0.1]}}}, "fastest_reaction_by_r²SCAN+rVV10_at_400_C": {"equation": "MoOF₅* + H₂ → MoHOF₄* + HF", "doubts": ["Some of these results are doubtful; see the notes after them."], "sort": "transfer of its hydrogen to the fragment's F", "lengths_at_its_top_Å": {"H–H, parting": 0.76, "H–F, forming": 1.95, "Mo–H, forming": 2.35}, "barrier_eV": {"r²SCAN+rVV10": 1.51, "rev-vdW-DF2": 1.48, "optB88-vdW": 1.52, "HSE06-D3(BJ)": 1.53, "spread": "0.05 eV (3%)"}, "top_eV": {"r²SCAN+rVV10": 1.49, "rev-vdW-DF2": 1.45, "optB88-vdW": 1.49, "HSE06-D3(BJ)": 1.49, "spread": "0.04 eV (3%)"}, "reaction_energy_with_the_by_product_in_the_gas_eV": {"r²SCAN+rVV10": 1.6, "rev-vdW-DF2": 1.48, "optB88-vdW": 1.54, "HSE06-D3(BJ)": 1.29, "spread": "0.31 eV (19%)"}, "the_same_with_the_product_settled_to_a_lower_form_which_the_rates_do_not_use_eV": {"r²SCAN+rVV10": 1.4, "rev-vdW-DF2": 1.33, "optB88-vdW": 1.41, "HSE06-D3(BJ)": 1.08, "spread": "0.33 eV (24%)"}, "desorption_barrier_of_the_by_product_eV": {"r²SCAN+rVV10": 0.52, "rev-vdW-DF2": 0.42, "optB88-vdW": 0.45, "HSE06-D3(BJ)": 0.36, "spread": "0.16 eV (31%)"}, "vibrations": "calculated", "log10_prefactor_per_second_at_400_C": 9.2, "notes_on_the_results": {"doubts": ["Bonds changed as its surface was relaxed, so that may differ from its description."]}}, "log10_rate_of_the_fastest_reaction_per_site_per_second": {"r²SCAN+rVV10": [-11.5, -8.1, -5.9], "rev-vdW-DF2": [-11.2, -7.8, -5.7], "optB88-vdW": [-11.5, -8.1, -5.9], "HSE06-D3(BJ)": [-11.6, -8.1, -5.9], "spread": [0.4, 0.3, 0.2]}, "other_reactions": [{"equation": "MoOF₅* + H₂ → MoHF₅(OH)*", "doubts": ["Some of these results are doubtful; see the notes after them."], "r²SCAN+rVV10": {"top_eV": 2.15, "reaction_energy_eV": 0.94}, "notes_on_the_results": {"doubts": ["At 400 °C its product mostly falls back.", "Its reaction energy is that of a lower form of the product, to which no way was calculated."]}}]}}, "comparison": {"about": "These are calculated steps on ideal slabs, and no forecast of whether or where a film grows, even where the methods agree. A rule that we built on such steps called 22 of 50 published cases of selective deposition rightly (44%), where always saying “no selectivity” gets 25. What follows comes from the same states as the rates above. The precursor's uptake is how often an empty site gains it for at least a second. Where the bound molecule stays that long, every collision is assumed to count, less any that a calculated saddle before that state turns back. Otherwise it's the collisions times the chance of its likeliest reaction that leaves its central atom there. It has a range where a product can fall back or carry that atom off, or where the whole molecule, if it ignored its neighbours, would fill most sites but leaves within a second, as the further step that uses that state up takes a second or no time. Where r²SCAN+rVV10 has a by-product leave within that second, its calculated exit is the further step, and gives no range.", "log10_of_the_precursor's_uptake_on_Mo(110)_over_that_on_TiO₂": {"r²SCAN+rVV10": [1.1, 1.6, 1.9], "rev-vdW-DF2": [4.3, 4.2, 4.1], "optB88-vdW": ["1.6 to 3.0", "2.1 to 3.2", 3.2], "spread": [3.2, 2.6, 2.2]}, "at_400_C": "By r²SCAN+rVV10, on Mo(110) the precursor binds by 3.4 eV and stays, and is assumed to be taken up at every collision, which is an upper limit, as any barrier on its way in is left out. On TiO₂ the precursor is taken up by reacting (O–H* + MoF₆ → O–MoF₅* + HF, with that O pulled off the face in the product's settled form), at about 10^3 s⁻¹. On TiO₂ part of that reaction's way has no calculated top, so the rate may be too high. Its calculated uptake is at least tenfold faster on Mo(110) by all 3 methods. It's over 1 s⁻¹ on both by r²SCAN+rVV10 and optB88-vdW."}, "run_times": {"about": "Measured hours of all the calculations that this pair draws on, most of which other records share. A card is a GPU.", "programs": ["dft", "dft", "PET-MAD-S 1.6.0", "simple-dftd3 1.7"], "r²SCAN+rVV10": {"core_hours": 1107.79, "card_hours": 0.11}, "rev-vdW-DF2": {"core_hours": 46.94}, "optB88-vdW": {"core_hours": 62.75}, "HSE06-D3(BJ)": {"core_hours": 19.42, "card_hours": 0.1}, "ωB97M-V": {"core_hours": 10.15, "card_hours": 0.24}, "searches, and other runs": {"core_hours": 132.82, "card_hours": 0.13}}}